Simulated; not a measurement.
{"property": "capture of carriers at a defect's level", "host": "Hf₀.₅Zr₀.₅O₂ in hafnia's polar orthorhombic form, with Hf and Zr in alternate (001) planes", "formula": "HfZrO4", "space_group": "Pc", "defect": "Al on a site of Hf next to Ta on a site of Hf", "symbol": "Al_Hf–Ta_Hf", "level": "(+1/0)", "series": ["Capture at the levels of Al_Hf–Ta_Hf in Hf₀.₅Zr₀.₅O₂ in hafnia's polar orthorhombic form, with Hf and Zr in alternate (001) planes", "Capture at the (+1/0) level of Al_Hf in Hf₀.₅Zr₀.₅O₂ in hafnia's polar orthorhombic form, with Hf and Zr in alternate (001) planes, alone and with a neighbouring defect", "Capture at the (+1/0) level of Ta_Hf in Hf₀.₅Zr₀.₅O₂ in hafnia's polar orthorhombic form, with Hf and Zr in alternate (001) planes, alone and with a neighbouring defect"], "method": "Every value is calculated by DFT, and not measured, in our plane-wave PAW DFT code. Each is under its method's name: the screened hybrid HSE06; DD-r²SCAN, which is r²SCAN with a share of 1/ε∞ = 0.205 of unscreened exact exchange; the middle-range hybrid HISS; or plain r²SCAN, whose gap is too narrow. The cell has 144 sites, on r²SCAN's lattice, with one mean-value k-point and smooth cutoffs centred on 510 eV (HSE06 and HISS) and 540 eV (DD-r²SCAN and r²SCAN). Each charge's start came from a search of many sites, shapes and spins in r²SCAN and HSE06, on an earlier build. HSE06 relaxed those starts. To find two states that a downhill path joins, one charge's structure is then given the other charge and relaxed. Each method relaxed both states at those spins, and followed each along the line through the minima, with closed shells kept unpolarised. Lower electronic states were searched for at both minima's structures, and not at the other points. The points take a looser SCF tolerance than the default, which moved a test's energy by under 0.2 meV. Where the carrier leaves its orbital on the defect, the difference of the two curves is extended as a straight line. Levels have Kumagai and Oba's correction (Phys. Rev. B 89, 195205), and count from that method's own band edges. The ions beyond the cell are added, as a second vibration that a point charge displaces, to the relaxation energies, Huang–Rhys factors, light, barriers and cross-sections. Cross-sections follow Alkauskas, Yan and Van de Walle (Phys. Rev. B 90, 075202), on each method's anharmonic curves. All take HSE06's electron–phonon coupling with the bands within 26 meV of the edge, uncorrected for the cell's charge, and a point charge's Sommerfeld factor at HSE06's harmonic mean mass. That analysis is by our own code. There is no spin–orbit coupling, dispersion term, vibrational entropy or narrowing of the gap by vibrations.", "lab_check": {"result": "This kind missed most of the marks that were set before it was compared with measurements. Only its levels passed. The figures are HSE06's, mostly for Si, Ge and GaN, and no gate oxide or silicon nitride was checked.", "levels": "Passed in HSE06 and DD-r²SCAN, and missed in the other two. 55 of 57 were found, and missed by 0.13 eV on average (10% of the gap), and by up to 0.67. DD-r²SCAN's missed by 0.13, HISS's by 0.18 and r²SCAN's by 0.28. Differences within a host missed by 0.14 eV, which is 90% of their mean size, though those over 0.2 eV had the right sign in 93% of pairs. The only three in oxides (Ga₂O₃ and ZnO) were all about 0.4 eV too shallow (34 to 71% of their depth). HSE06's gaps of GaN and AlN are 8% too narrow, and the other hybrids' 5 to 16% too wide. Oxides' gaps may be further off.", "relaxation_energies": "Missed. 20 were too large by 0.17 eV on average (53% of the measured mean), as an offset and not a factor, and the other hybrids' were larger still. In GaN about 0.07 eV of that comes from how the measured ones are defined. Changes within a host were good to 28%, and those over 0.1 eV had the right sign in 96% of pairs. Ten phonon energies were 37% too low, largely as they leave out the ions beyond the cell.", "light": "Missed. All 16 energies were too low, by 0.45 eV on average (17%; DD-r²SCAN's missed by 12% and HISS's by 11%) and by up to 1.3 in ZnO, though changes over 0.2 eV within a host all had the right sign. Ten widths in GaN were within 11% on average, but their order was unreliable.", "cross_sections": "Missed badly. 30 of 44 got a value. The 16 that release under three times their relaxation energy were off by a median factor of 10, and by up to 10⁵. The other 14 were off by a median factor of about 6,000, and by up to 10¹⁰ or more, nearly all too low, as were all 7 at attractive centres.", "barriers": "Missed. The cross-sections' own had a value for only 11, which missed by 0.02 eV on average, or as much as their size. Of the 16 classical barriers on the curves, 8 were under 0.1 eV, and the rest were 0.12 to 2.3 eV. So a high barrier or a small cross-section here doesn't show that the real capture is slow."}, "known_error": "A random sample, of 69 levels of 25 defects, was repeated in HSE06 in a cell about twice as large, at one k-point. In gaps over 2 eV the levels moved by 0.3% of the gap on average, the relaxation energies by 1.5% of their mean and the barriers by 5% of theirs. In narrower gaps those were 1.3%, 7% and 27%, the last mostly in a few cases. Cross-sections typically moved under twofold, but at worst by over 10⁵ (in Ge). By the later, fuller set of those repeats, about one in nine distances between the minima, and one in seven Huang–Rhys factors, moved by 10% or more. Searching 26 crossings in all coordinates changed their barriers by about 20% of their mean, and lowered 5 by over 0.1 eV. In a small cell, VASP's HSE06 repeated 172 sums of the two relaxation energies to 0.3% of their mean in the wider gaps, and to 0.5% in the narrower. In one more it ended in another electronic state, and was 55% higher. A barrier that rests on an extended curve is rough. Searching 61 defects again, with three times the random moves, found a lower state at 7 of their 183 stable charges (4%).", "definitions": "Q is the mass-weighted distance along the straight line from the higher charge's minimum (x = 0) to the lower's (x = 1). A charge's relaxation energy is its energy at the other's structure above its own minimum. Its phonon energy is from the cell's curvature along Q about that minimum, and its Huang–Rhys factor counts the phonons in its relaxation. A barrier on the curves is the least classical energy at which the two states meet, with the carrier at its band's edge. Tunnelling or a crossing off the line can make a real activation energy far lower, and a repulsive centre's field adds to it. Marcus's is (released − λ)²/4λ, for the mean relaxation energy λ, where the two are within twofold. A capture is inverted if it releases more than the final charge's relaxation energy. Light's energies are vertical ones, between the level and that band's edge. They're given where they lie in the gap and both charges keep the carrier on the defect, and don't show that it glows. A width is at half height, for a Gaussian. It takes one vibration along the line for all those in the cell, and so is narrower than they would give wherever soft and stiff ones both take part. A cross-section is for direct capture by many phonons alone, into one final structure, and is the coefficient over √(3kT/m), with the density-of-states mass. It leaves out capture through excited or hydrogen-like states, other vibrations, Auger capture and light, so a real one can be far larger. The carrier is taken to be in its band, though many oxides trap holes by themselves. A host's atom between the sites, with an empty site beside it, has sometimes just swung aside by about 1 Å, with its bonds whole. A small v is a vacancy.", "notes_with_values_in_HSE06_unless_they_name_another_method": ["In this host HSE06 traps a hole with no defect, about 0.35 eV from its band's edge. So a defect binds one only by as much as its level is deeper than that."], "band_gap_eV": {"HSE06": 5.62, "DD-r²SCAN": 6.33, "HISS": 6.49, "r²SCAN": 4.47}, "level_above_valence_band_eV": {"HSE06": 0.91, "DD-r²SCAN": 1.33, "HISS": 1.46, "r²SCAN": 0.26}, "distance_between_the_minima_u½Å": {"HSE06": 3.14, "DD-r²SCAN": 3.25, "HISS": 3.34, "r²SCAN": 2.67}, "longest_move_of_an_atom_Å": {"HSE06": 0.21, "DD-r²SCAN": 0.22, "HISS": 0.24, "r²SCAN": 0.18}, "part_of_each_relaxation_energy_from_ions_beyond_the_cell_eV": 0.29, "states": [{"charge": 1, "net_spin_μB": 1, "structure_in_HSE06": "One Ta lies on a 7-fold site of Hf, with 7 O at 1.92 to 2.28 Å. One Al lies 0.34 Å from a 7-fold site of Hf, with 6 O at 1.91 to 1.98 Å. Those two atoms are 3.68 Å apart.", "relaxation_is_a_rough_one_from_an_extended_curve_in": "HSE06, DD-r²SCAN and r²SCAN", "relaxation_energy_eV": {"HSE06": 1.27, "DD-r²SCAN": 1.4, "HISS": 1.56, "r²SCAN": 0.96}, "phonon_energy_meV": {"HSE06": 30, "DD-r²SCAN": 30, "HISS": 31, "r²SCAN": 29}, "Huang_Rhys_factor": {"HSE06": 37.0, "DD-r²SCAN": 41.0, "HISS": 44.0, "r²SCAN": 27.0}}, {"charge": 0, "net_spin_μB": 0, "structure_in_HSE06": "One Ta lies on a 7-fold site of Hf, with 7 O at 1.92 to 2.26 Å. One Al lies on a 7-fold site of Hf, with 6 O at 1.89 to 2.13 Å. Those two atoms are 3.75 Å apart.", "relaxation_energy_eV": {"HSE06": 1.53, "DD-r²SCAN": 1.57, "HISS": 1.64, "r²SCAN": 1.32}, "phonon_energy_meV": {"HSE06": 35, "DD-r²SCAN": 34, "HISS": 34, "r²SCAN": 37}, "Huang_Rhys_factor": {"HSE06": 39.0, "DD-r²SCAN": 41.0, "HISS": 43.0, "r²SCAN": 32.0}}], "electron_capture": {"reaction": "Al_Hf–Ta_Hf(+1) + e⁻ → Al_Hf–Ta_Hf(0)", "centre": "attractive", "energy_released_eV": {"HSE06": 4.71, "DD-r²SCAN": 5.0, "HISS": 5.03, "r²SCAN": 4.21}, "Marcus's_barrier_eV": {"HSE06": 1.95, "DD-r²SCAN": 2.07, "HISS": 1.83, "r²SCAN": 2.05}, "emitted_light_eV": {"HSE06": 3.17, "DD-r²SCAN": 3.43, "HISS": 3.39, "r²SCAN": 2.88}, "its_width_at_0_K_eV": {"HSE06": 0.59, "DD-r²SCAN": 0.59, "HISS": 0.59, "r²SCAN": 0.59}, "doubts_on_the_cross_section": "In HSE06 the capture releases over three times its relaxation energy, where one vibration gives far too little, and other routes usually take over. An attractive centre often captures much faster through its hydrogen-like states.", "direct_multiphonon_cross_section_at_300_K_cm²": {"HSE06": "under 1e-24", "DD-r²SCAN": "under 1e-24", "HISS": "under 1e-24", "r²SCAN": "under 1e-24"}, "in_HSE06": {"coupling_eV_per_u½Å": 0.0062, "coupling_taken_at": "Al_Hf–Ta_Hf(+1)", "Sommerfeld_factor_at_300_K": 9.2}}, "hole_capture": {"reaction": "Al_Hf–Ta_Hf(0) + h⁺ → Al_Hf–Ta_Hf(+1)", "centre": "neutral", "energy_released_eV": {"HSE06": 0.91, "DD-r²SCAN": 1.33, "HISS": 1.46, "r²SCAN": 0.26}, "barrier_rests_on_an_extended_curve_in": "HSE06, DD-r²SCAN and r²SCAN", "barrier_on_the_curves_eV": {"HSE06": 0.03, "DD-r²SCAN": 0.0, "HISS": 0.0}, "Marcus's_barrier_eV": {"HSE06": 0.04, "DD-r²SCAN": 0.0, "HISS": 0.0, "r²SCAN": 0.17}, "absorbed_light_that_frees_the_carrier_eV": {"HSE06": 2.45, "DD-r²SCAN": 2.9, "HISS": 3.1, "r²SCAN": 1.58}, "doubts_on_the_cross_section": "A value over 1.7e-14 cm² passes what s-wave scattering allows at 300 K, so it only shows that the capture is very fast.", "direct_multiphonon_cross_section_at_300_K_cm²": {"HSE06": 1.4e-14, "DD-r²SCAN": 4e-14, "HISS": 3.9e-14, "r²SCAN": 1.5e-16}, "its_range_among_the_hybrids_in_decades": 0.5, "in_HSE06": {"coupling_eV_per_u½Å": 0.036, "coupling_taken_at": "Al_Hf–Ta_Hf(+1)", "Sommerfeld_factor_at_300_K": 1.0, "coefficient_at_300_K_cm³_per_s": 1e-07, "cross_section_cm²": {"150 K": 1.7e-14, "450 K": 1.2e-14}, "its_activation_energy_near_300_K_eV": -0.01}}, "agreement_between_methods": {"the_level_lies": {"in the gap's lower half": "HSE06, DD-r²SCAN, HISS and r²SCAN"}, "the_lower_barrier_on_the_curves_is": {"the hole's": "HSE06, DD-r²SCAN, HISS and r²SCAN"}, "the_electron's_capture_is": {"inverted": "HSE06, DD-r²SCAN, HISS and r²SCAN"}, "the_hole's_capture_is": {"not inverted": "HSE06, DD-r²SCAN, HISS and r²SCAN"}, "range_of_λ_among_the_hybrids_as_percent_of_its_mean": 14}, "atoms_in_HSE06": {"orbital_that_takes_the_carrier": "By Löwdin's projections at x = 0.5 and one k-point, which can make like atoms differ, it has 64% on O5 (mostly p), 14% on O6 (mostly p) and 6% on O13 (mostly p), and 3% on the half of the atoms that is furthest from the defect.", "bonds_and_near_distances_that_change_most_Å_from_+1_to_0": ["O5–Hf2 2.467 → 2.173", "Zr1–O5 2.372 → 2.151", "O4–Al1 1.948 → 2.132", "O14–Zr1 2.227 → 2.378", "Hf2–O16 2.053 → 2.149", "O13–Hf1 2.222 → 2.136"], "columns": "atom | place at x = 0, in Å from the defect's middle | move to x = 1, in Å | moments at x = 0 and 1, in μB | Bader charges likewise", "nearest_atoms": ["Ta1 | -1.43 -1.15 -0.13 | -0.02 0.00 0.00 | 0.00 0.00 | 3.12 3.11", "Al1 | 1.43 1.15 0.13 | -0.07 0.18 -0.10 | 0.01 0.00 | 2.59 2.59", "O1 | 1.71 2.17 1.71 | 0.01 0.03 -0.04 | 0.00 0.00 | -1.45 -1.46", "O2 | -0.64 -0.05 -1.49 | -0.03 -0.01 -0.01 | 0.01 0.00 | -1.28 -1.28", "O3 | -2.31 -2.73 -0.80 | 0.00 -0.01 0.00 | 0.00 0.00 | -1.33 -1.33", "O4 | 2.49 -0.11 1.17 | -0.01 0.01 -0.01 | 0.00 0.00 | -1.45 -1.42", "O5 | 0.42 2.54 -0.80 | -0.11 0.16 -0.01 | 0.74 0.00 | -0.96 -1.48", "O7 | -0.06 0.19 0.97 | -0.04 0.04 -0.01 | 0.00 0.00 | -1.44 -1.43", "O8 | 2.09 -0.07 -1.29 | -0.05 0.07 -0.02 | 0.00 0.00 | -1.46 -1.46", "O10 | -0.93 -2.12 1.62 | 0.00 0.01 0.00 | 0.00 0.00 | -1.35 -1.35", "Hf1 | -4.08 1.19 -0.10 | -0.03 0.00 0.00 | 0.00 0.00 | 2.78 2.78", "Zr1 | 0.89 3.88 -2.69 | -0.03 -0.08 0.13 | 0.00 0.00 | 2.74 2.74", "Hf2 | -1.49 3.90 -0.04 | 0.09 -0.09 -0.05 | 0.00 0.00 | 2.77 2.78", "O14 | 2.46 4.90 -3.91 | 0.02 0.01 0.01 | 0.00 0.00 | -1.38 -1.38", "O15 | 5.51 2.84 -0.84 | 0.04 0.02 0.01 | 0.01 0.00 | -1.38 -1.38", "O16 | -2.82 4.89 1.18 | 0.01 -0.02 -0.02 | 0.00 0.00 | -1.38 -1.39"]}, "curves_in_HSE06": {"columns": "x | Q in u½Å | the cell's energy in eV above its own minimum, of Al_Hf–Ta_Hf(+1) | of Al_Hf–Ta_Hf(0). Brackets mark a point that the curve leaves out, as one charge's electrons are changing their state there or before it, and a dash one that wasn't obtained.", "points": ["-1.52 | -4.78 | 2.619 | 7.138", "-1.14 | -3.57 | 1.413 | 5.202", "-0.75 | -2.37 | 0.608 | 3.590", "-0.37 | -1.17 | 0.144 | 2.261", "0.00 | 0.00 | 0.000 | 1.248", "0.25 | 0.79 | 0.065 | 0.724", "0.50 | 1.57 | 0.254 | 0.333", "0.75 | 2.36 | 0.555 | 0.086", "1.00 | 3.14 | (0.905) | 0.000", "1.32 | 4.15 | (1.146) | 0.158", "1.62 | 5.08 | – | 0.624", "1.90 | 5.98 | – | 1.428", "2.19 | 6.87 | – | 2.633"]}, "host_crystal": {"primitive_cell_Å": ["0.0000 5.0511 0.0000", "-0.0077 0.0000 5.0781", "5.2654 0.0000 -0.0080"], "supercell_matrix": [[-2, 1, -1], [1, -2, -1], [-1, -2, 1]], "nearest_image_Å": 12.5, "means_over_directions_in_r²SCAN": {"optical_permittivity": 4.88, "static_permittivity": 23.6, "mean_longitudinal_optical_phonon_meV": 83}, "masses_of_one_band_and_valley_in_HSE06": {"electron": {"density_of_states": 1.8, "harmonic_mean": 1.8}, "hole": {"density_of_states": 2.5, "harmonic_mean": 1.7}}}, "run_times": ["HSE06 relaxation and search for lower electronic states in our DFT code, 3 runs (144 atoms): 33 to 34 s each on one H100.", "HSE06 in our DFT code: both charges' relaxations, the points of both curves, and the searches for lower electronic states (144 atoms): 218 s on one H100.", "HSE06 relaxation of the perfect supercell, and band edges in the primitive cell, in our DFT code (144 atoms): 24 s on one H200.", "HSE06 electron–phonon couplings with the band edges in our DFT code (144 atoms): 153 s on one H100.", "DD-r²SCAN in our DFT code: both charges' relaxations, the points of both curves, and the searches for lower electronic states (144 atoms): 269 s on one H100.", "DD-r²SCAN relaxation of the perfect supercell, and band edges in the primitive cell, in our DFT code (144 atoms): 24 s on one H200.", "HISS in our DFT code: both charges' relaxations, the points of both curves, and the searches for lower electronic states (144 atoms): 298 s on one H100.", "HISS relaxation of the perfect supercell, and band edges in the primitive cell, in our DFT code (144 atoms): 34 s on one H200.", "r²SCAN in our DFT code: both charges' relaxations, the points of both curves, and the searches for lower electronic states (144 atoms): 827 s on 32 vCPUs (Intel Xeon 6975P-C).", "r²SCAN relaxation of the perfect supercell, and band edges in the primitive cell, in our DFT code (144 atoms): 17 s on 32 vCPUs (AMD EPYC)."]}